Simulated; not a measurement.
{"formula": "Na3NpO4(OH)2·2H2O", "space_group": "P2_1/c", "property": "electric field gradients and quadrupole couplings", "method": {"name": "r²SCAN", "program": "dft", "known_error": "In our tests on 74 crystals, 83 quadrupole couplings of various elements lay typically 10% from the measured ones, and within 25% four times in five, though small ones can be far off."}, "notes": ["The gradients are for atoms at rest. Vzz is the tensor's principal value of largest size. A coupling is the size of eQVzz/h, for the isotope's tabulated quadrupole moment Q (Stone, IAEA, INDC(NDS)-0833, 2021). A site's number counts its element's sites in the structure's order. The gradients are calculated with harder PAW data than usual, which can change the gradients at elements other than Np by about a tenth.", "Spin–orbit coupling is left out, which can move the gradients at and beside Np. In our tests it moved some heavy elements' by next to nothing, and Bi's in Bi₂Se₃ by over half.", "Our tests had no ²H. Where water or a CH₃, NH₃ or NH₄ group turns, a measured coupling is an average, and can be far smaller.", "The remaining notes are on the crystal's structure and ground state.", "Where empty 5f levels set the gap, that in r²SCAN can be far narrower than a hybrid functional's, and we haven't tested it against measurement.", "With spin–orbit coupling a gap in r²SCAN is usually too narrow, so it needn't be nearer the real one than the gap without."], "caution": "Some of these results are doubtful; see the notes after them.", "structure": {"cell": {"a": 7.804, "b": 7.725, "c": 6.798, "beta": 113}, "sites": [["Na", "2a", 0, 0, 0], ["Na", "4e", 0.3599, 0.1779, 0.9035], ["Np", "2c", 0, 0, 0.5], ["O", "4e", 0.1231, 0.2154, 0.5424], ["O", "4e", 0.158, 0.561, 0.2832], ["O", "4e", 0.2258, 0.5914, 0.8725], ["O", "4e", 0.474, 0.0526, 0.2484], ["H", "4e", 0.2098, 0.7152, 0.8406], ["H", "4e", 0.3807, -0.008, 0.2913], ["H", "4e", 0.4121, 0.5669, 0.1202]], "relaxed_in": "r²SCAN", "starting_structure": "a measured one from the Crystallography Open Database"}, "values": {"sites": {"Na1": {"Vzz_1e21_V_per_m2": 1.04, "asymmetry": 0.79, "isotope": "23Na", "quadrupole_coupling_size_MHz": 2.61, "highest_NQR_line_MHz": 1.43}, "Na2": {"Vzz_1e21_V_per_m2": -0.85, "asymmetry": 0.24, "isotope": "23Na", "quadrupole_coupling_size_MHz": 2.14, "highest_NQR_line_MHz": 1.08}, "Np": {"Vzz_1e21_V_per_m2": -70.5, "asymmetry": 0.34, "Vzz_axis": "at 81° to its shortest bond (to O)"}, "O1": {"Vzz_1e21_V_per_m2": 3.73, "asymmetry": 0.89, "isotope": "17O", "quadrupole_coupling_size_MHz": 2.31, "highest_NQR_line_MHz": 0.621}, "O2": {"Vzz_1e21_V_per_m2": 3.81, "asymmetry": 0.71, "isotope": "17O", "quadrupole_coupling_size_MHz": 2.36, "highest_NQR_line_MHz": 0.655}, "O3": {"Vzz_1e21_V_per_m2": 9.3, "asymmetry": 0.34, "isotope": "17O", "quadrupole_coupling_size_MHz": 5.75, "highest_NQR_line_MHz": 1.69}, "O4": {"Vzz_1e21_V_per_m2": -10.9, "asymmetry": 0.97, "isotope": "17O", "quadrupole_coupling_size_MHz": 6.77, "highest_NQR_line_MHz": 1.8}, "H1": {"Vzz_1e21_V_per_m2": 3.52, "asymmetry": 0.02, "isotope": "2H", "quadrupole_coupling_size_MHz": 0.243, "highest_NQR_line_MHz": 0.184}, "H2": {"Vzz_1e21_V_per_m2": 2.52, "asymmetry": 0.14, "isotope": "2H", "quadrupole_coupling_size_MHz": 0.174, "highest_NQR_line_MHz": 0.136}, "H3": {"Vzz_1e21_V_per_m2": 2.9, "asymmetry": 0.1, "isotope": "2H", "quadrupole_coupling_size_MHz": 0.201, "highest_NQR_line_MHz": 0.156}}}, "ground_state": {"method": "r²SCAN", "program": "dft", "energy_above_hull_meV_per_atom": 5, "magnetic_order": "none"}, "notes_on_the_results": {"notes": ["Where the asymmetry is near 1, Vzz's sign and axis say little."]}, "run_times": {"this_property": ["r²SCAN single point with electric field gradients (36 atoms, 96 k-points, 800 eV cutoff): 42 s on 16 vCPUs (AMD EPYC)."]}}